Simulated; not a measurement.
{"formula": "GeSbP", "space_group": "Pm", "property": "dielectric response", "method": {"name": "r²SCAN perturbation theory for the field, and r²SCAN+rVV10 finite displacements for the vibrations, at 0 K", "program": "dft", "known_error": "In our tests against measurements, in r²SCAN, electronic permittivities of main-group and closed-shell compounds were typically 4% too high (65 crystals), and static ones under 20 were 4% off (85, mostly measured at room temperature)."}, "notes": ["The indices and the reflectance, at normal incidence, hold well below the gap and above the vibrations, and the polarisability is by Clausius and Mossotti's relation. A single permittivity is a mean over directions, and the single index and the reflectance follow from the mean electronic permittivity. The principal indices are listed lowest first, and the birefringence is their spread.", "Tensors have x along a and y in the plane of a and b, and a Born tensor is that of the atom at its site's listed position, with a row for each direction of the field. An element's sites are numbered in the structure's order.", "The listed frequencies are harmonic, at Γ and transverse, with each degenerate set given once. Stability away from Γ wasn't calculated.", "The static permittivity is for a cell that keeps its shape, so it leaves out any part from a piezoelectric strain.", "The values leave out spin–orbit coupling."], "caution": "Some of these results are doubtful; see the notes after them.", "values": {"static_permittivity": 17.3, "electronic_permittivity": 15.7, "ionic_permittivity": 1.58, "refractive_index": 3.96, "principal_refractive_indices": [3.495, 3.849, 4.474], "birefringence": 0.979, "reflectance_below_the_gap": 0.356, "electronic_polarisability_Å3_per_formula_unit": 15.1, "static_permittivity_tensor": [[13.3, 0, 0.1], [0, 15.6, 0], [0.1, 0, 22.9]], "electronic_permittivity_tensor": [[12.2, 0, -0.5], [0, 14.8, 0], [-0.5, 0, 20.0]], "born_charges_e": [{"site": "Ge1", "mean": 2.13, "tensor": [[2.2, 0, 0.2], [0, 1.56, 0], [1.61, 0, 2.63]]}, {"site": "Ge2", "mean": 1.89, "tensor": [[1.44, 0, 0.57], [0, 1.93, 0], [-1.11, 0, 2.31]]}, {"site": "Sb1", "mean": -0.35, "tensor": [[-0.32, 0, -0.11], [0, -0.07, 0], [-0.38, 0, -0.67]]}, {"site": "Sb2", "mean": 0.07, "tensor": [[0.33, 0, -0.21], [0, -0.12, 0], [-0.14, 0, -0.01]]}, {"site": "P1", "mean": -1.88, "tensor": [[-1.62, 0, -0.42], [0, -1.93, 0], [-0.16, 0, -2.11]]}, {"site": "P2", "mean": -1.85, "tensor": [[-2.03, 0, -0.03], [0, -1.37, 0], [0.19, 0, -2.14]]}], "infrared_active_frequencies_cm-1": [55, 58, 92, 101, 157, 162, 172, 183, 200, 281, 315, 328, 348, 357, 368], "permittivity_that_each_adds": [0.01, 0.03, 0.07, 0.0, 0.18, 0.0, 0.26, 0.06, 0.07, 0.12, 0.28, 0.01, 0.23, 0.1, 0.17], "other_optical_frequencies_cm-1": [], "highest_polar_longitudinal_frequency_cm-1": 376}, "structure": {"cell": {"a": 5.907, "b": 3.759, "c": 7.012, "beta": 101.31}, "sites": [["Ge", "1a", 0, 0, 0], ["Ge", "1b", 0.4553, 0.5, 0.8095], ["Sb", "1a", 0.1297, 0, 0.3887], ["Sb", "1b", 0.4925, 0.5, 0.4339], ["P", "1a", 0.5991, 0, 0.0004], ["P", "1b", 0.0549, 0.5, 0.8091]], "relaxed_in": "r²SCAN+rVV10", "starting_structure": "a calculated one from the Alexandria database"}, "ground_state": {"method": "r²SCAN+rVV10", "program": "dft", "energy_above_hull_meV_per_atom": 82, "magnetic_order": "none"}, "notes_on_the_results": {"notes": ["The least direct gap is only 0.38 eV in r²SCAN+rVV10, whose gaps are usually too narrow, so the electronic permittivity and the figures that grow with it may be too large. In our tests r²SCAN's ε∞ was 7% above measurement in GaAs, but 29% in Cu₂O, whose band edge has d states.", "Of the 1.58 that the ions add to the mean permittivity, 0.28 comes from the vibration at 315 cm⁻¹ (kinetic energy 57% P and 42% Ge), 0.26 from that at 172 cm⁻¹ (61% Ge, 27% Sb and 12% P) and 0.23 from that at 348 cm⁻¹ (70% P and 30% Ge). The lowest vibration that adds 0.1 or more is at 157 cm⁻¹ (39% Ge, 32% Sb and 29% P), and adds 0.18. The polar vibrations' mean frequency, weighted by what each adds and taken over inverse squares, is 206 cm⁻¹. That leaves out those under 92 cm⁻¹, which together add only 0.04.", "The lowest optical vibration's kinetic energy is 46% Sb, 38% Ge and 16% P, and the highest one's 69% P and 31% Ge.", "With so narrow a gap the electronic permittivity can be far off.", "The remaining notes are on the crystal's structure and ground state.", "In r²SCAN+rVV10, a gap as narrow as this crystal's is often half the real one, or less."]}, "run_times": {"this_property": ["r²SCAN+rVV10 finite-difference Γ-point phonons with their ground state (6 atoms, 252 k-points): 76 s on 16 vCPUs (Intel Xeon).", "r²SCAN DFPT permittivity and Born charges with their ground state (6 atoms, 252 k-points, further k-points of its own for the field's response): 90 s on 16 vCPUs (Intel Xeon).", "Together these used 44 vCPU-minutes."]}}